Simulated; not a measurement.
{"formula": "Ba2Ca3Au2", "space_group": "C2/m", "property": "electric field gradients and quadrupole couplings", "method": {"name": "r²SCAN", "program": "dft", "known_error": "In our tests on 74 crystals, 83 quadrupole couplings of various elements lay typically 10% from the measured ones, and within 25% four times in five, though small ones can be far off."}, "notes": ["The gradients are for atoms at rest. Vzz is the tensor's principal value of largest size. A coupling is the size of eQVzz/h, for the isotope's tabulated quadrupole moment Q (Stone, IAEA, INDC(NDS)-0833, 2021). A site's number counts its element's sites in the structure's order. The gradients are calculated with harder PAW data than usual, which can change the gradients at elements other than Au by about a tenth.", "Spin–orbit coupling is left out, which can move the gradients at and beside Au. In our tests it moved some heavy elements' by next to nothing, and Bi's in Bi₂Se₃ by over half."], "caution": "Some of these results are doubtful; see the notes after them.", "structure": {"cell": {"a": 13.487, "b": 4.311, "c": 10.146, "beta": 118.63}, "sites": [["Ba", "4i", 0.3376, 0, 0.2105], ["Ca", "2a", 0, 0, 0], ["Ca", "4i", 0.1276, 0, 0.4291], ["Au", "4i", 0.3431, 0, 0.7581]], "relaxed_in": "r²SCAN", "starting_structure": "a calculated one from the Alexandria database"}, "values": {"sites": {"Ba": {"Vzz_1e21_V_per_m2": -8.28, "asymmetry": 0.21, "isotope": "137Ba", "quadrupole_coupling_size_MHz": 47.2, "highest_NQR_line_MHz": 23.8}, "Ca1": {"Vzz_1e21_V_per_m2": 2.26, "asymmetry": 0.36, "isotope": "43Ca", "quadrupole_coupling_size_MHz": 2.23, "highest_NQR_line_MHz": 0.472}, "Ca2": {"Vzz_1e21_V_per_m2": 1.46, "asymmetry": 0.55, "isotope": "43Ca", "quadrupole_coupling_size_MHz": 1.44, "highest_NQR_line_MHz": 0.298}}}, "ground_state": {"method": "r²SCAN", "program": "dft", "energy_above_hull_meV_per_atom": 36, "magnetic_order": "none"}, "notes_on_the_results": {"notes": ["By Löwdin's projections, Au's d orbitals hold 9.70 electrons, and dxy + dx²−y² − (dxz + dyz)/2 − dz² is 0.00, with z along the axis of Vzz. These counts move charge from anions to cations, so they compare only between sites with like neighbours, and to about 0.03 electron. A positive imbalance makes Vzz more positive, but uneven p orbitals, which aren't counted, often outweigh it.", "At Ba, Ca1 and Ca2, a coarser mesh of k-points may change the gradient by up to a quarter, or by 0.04 × 10²¹ V/m² where it is small.", "The remaining notes are on the crystal's structure and ground state.", "No moments are counted, by the atomic spheres and the net moment, but the run that gives the ground state's energy is spin-polarised, which the real crystal may not be. Its spin density's absolute value adds up to 0.22 μB per atom. Other results here may be for a state without spin."]}, "run_times": {"this_property": ["r²SCAN single point with electric field gradients, 2 runs (7 atoms, 800 eV cutoff): 38 s (800 k-points) and 89 s (1,701 k-points) on 16 vCPUs (AMD EPYC).", "r²SCAN single point, 2 runs (7 atoms, 400 k-points, spin-polarised): 2.2 to 3.5 min each on 16 vCPUs (AMD EPYC).", "Together these used 2.1 vCPU-hours."]}}